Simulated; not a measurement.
{"formula": "Ti6Co7Ga16", "space_group": "I4/mmm", "property": "phonon-limited electrical resistivity", "method": {"name": "An attempt at harmonic phonons and their coupling to each spin's electrons by linear response in PBEsol, without spin–orbit coupling", "program": "dft", "known_error": "It leaves out magnons and disorder of the spins, and in our tests it gave 0.24 to 0.79 times the measured resistivities of seven magnets that are ordered at 300 K, and Fe's current a polarisation of 21%, against 77% measured in a film (arXiv:2412.20531)."}, "notes": ["It's in PBEsol since we don't run r²SCAN's linear response on magnets.", "The remaining notes are on the crystal's structure and ground state.", "r²SCAN puts the magnetic metals Cr, Fe and Co too low in energy beside many of their compounds, so one that has been made can seem unstable, most of all where that element is among its competing phases."], "caution": "The crystal's structure or ground state is in some doubt; see the notes after the results.", "structure": {"cell": {"a": 8.311, "c": 11.599}, "sites": [["Ti", "4e", 0, 0, 0.3121], ["Ti", "8h", 0.2968, 0.2968, 0], ["Co", "2a", 0, 0, 0], ["Co", "4c", 0, 0.5, 0], ["Co", "8f", 0.25, 0.25, 0.25], ["Ga", "16n", 0, 0.2431, 0.1216], ["Ga", "16n", 0, 0.3089, 0.3465]], "relaxed_in": "r²SCAN", "starting_structure": "a calculated one from the Materials Project"}, "values": {"resistivity_300K_microohm_cm": null}, "ground_state": {"method": "r²SCAN", "program": "dft", "energy_above_hull_meV_per_atom": 67, "magnetic_order": "ferrimagnetic"}, "notes_on_the_results": {"notes": ["No value is given. PBEsol loses its moments, so the response would be of another state than the ground state's. Either state may be the real one.", "The remaining notes are on the crystal's structure and ground state.", "The crystal's relaxation began in space group Fm-3m with 29 atoms in the primitive cell, and didn't keep that symmetry.", "DFT often gives a metal weak moments that the real one lacks, so this one's may not be real."]}, "run_times": {"this_property": ["PBEsol single point, 2 runs (29 atoms): 16 s (3×3×3 k-mesh, spin-polarised) and 33 s (6×6×6 k-mesh) on 4 vCPUs (AMD EPYC).", "PBEsol single point (29 atoms, 6×6×6 k-mesh, spin-polarised): 21 s on 16 vCPUs (AMD EPYC).", "PBEsol relaxation (29 atoms, 5×5×5 k-mesh, 7 steps): 15 s on 16 vCPUs (AMD EPYC).", "Together these used 13 vCPU-minutes."]}}